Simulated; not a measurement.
{"formula": "Ag2Zr(SeO3)2F2", "space_group": "Cmce", "property": "band gap under pressure", "method": {"name": "r²SCAN, from cells of slightly less and more volume with the shape and atoms relaxed, at 0 K", "program": "dft", "known_error": "In our tests of r²SCAN on nine mostly stiff crystals without moments, the gap's dE/d ln V was on average 1.0 eV from the measured one and its dE/dP 7 meV per GPa, though a soft crystal's error per GPa can be many times that."}, "notes": ["The remaining notes are on the crystal's structure and ground state.", "r²SCAN puts Cu's and Ag's filled d levels too high, so such a compound's gap is typically 0.8 to 1.5 eV too narrow, and can close."], "caution": "Some of these results are doubtful; see the notes after them.", "structure": {"cell": {"a": 7.404, "b": 31.432, "c": 6.29}, "sites": [["Ag", "8d", 0.2204, 0, 0], ["Ag", "8e", 0.25, 0.2328, 0.25], ["Zr", "8e", 0.25, 0.1193, 0.25], ["Se", "8f", 0, 0.0756, 0.6623], ["Se", "8f", 0, 0.182, 0.8721], ["O", "8f", 0, 0.0243, 0.7364], ["O", "8f", 0, 0.2353, 0.9161], ["O", "16g", 0.183, 0.0741, 0.491], ["O", "16g", 0.1823, 0.1685, 0.0259], ["F", "8f", 0, 0.0933, 0.1215], ["F", "8f", 0, 0.1453, 0.3869]], "relaxed_in": "r²SCAN", "starting_structure": "a measured one from the Crystallography Open Database"}, "values": {"gap_slope_with_pressure_meV_per_GPa": -84.4, "gap_slope_with_log_volume_eV": 3.82, "least_direct_gap_slope_with_log_volume_eV": 3.82, "hydrostatic_bulk_modulus_GPa": 45.3}, "ground_state": {"method": "r²SCAN", "program": "dft", "energy_above_hull_meV_per_atom": 0, "band_gap_eV": 2.54, "magnetic_order": "none"}, "notes_on_the_results": {"notes": ["With 2% less and more volume (steps of 0.02 in ln V), and the shape and atoms relaxed, the pressure changes by +0.96 and −0.85 GPa, which is a bulk modulus of 45.3 GPa. Each 1% of volume changes a by 0.10%, b by 0.36% and c by 0.54%.", "The r²SCAN gap changes by −75 meV when squeezed and by +78 meV when stretched, so dE/d ln V is 3.82 eV and dE/dP is −84.4 meV per GPa.", "The gap stays direct, so the least direct gap has nearly the same slope.", "Its elastic constants didn't settle whether the structure is mechanically stable, and these results are for it with its symmetry kept."]}, "run_times": {"this_property": ["r²SCAN relaxation in a fixed cell, 8 runs (52 atoms, 60 k-points): from 39 s (4 steps) to 83 s (6 steps) on 16 vCPUs (AMD EPYC), summing to 7.4 min.", "r²SCAN single point with band energies, 3 runs (52 atoms, 12 k-points, bands at 18 k-points): 18 to 43 s each on 16 vCPUs, summing to 80 s.", "Together these used 2.3 vCPU-hours."]}}